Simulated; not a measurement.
{"material": "amorphous SiO₂/largely crystalline HfO₂ with an oxide layer of 50% Bi and 50% Ca", "family": "dipole layers between amorphous silica and largely crystalline hafnia", "design": {"dopant": "Ca", "codopant": "Bi", "share": 50}, "added_cations_1e14_per_cm2": {"Bi": 3.63, "Ca": 3.63}, "method": "Learned potentials made this structure. NEP89 quenched the two films, and PET-MAD relaxed them, and then, with every mass set to 25 u, melted the middle of the stack at 5000 K, held it at 3200 K for 4.5 ps, cooled it to 1400 K in 9 ps and then to 100 K, and relaxed it. r²SCAN at 500 eV (PAW, Γ point, dipole correction) then relaxed it for up to 12 steps, towards 0.12 eV/Å. Atoms tagged 0 stayed where the potentials put them, and those tagged 2 moved as one body. The undoped stacks' and crystalline oxides' values were calculated beforehand in the DFT code, with the same PAW files. A threshold shift is the vacuum step of a blank, which is the same stack with a layer of HfO₂, less this stack's.", "check_against_measurements": "This method missed its check: for six elements, differences between mean shifts were 0.32 V off, where 0.25 was allowed and predicting no change gives 0.44. That supports a large change's direction, and not its size. The other quantities are unchecked. No measured shift was compared for Bi. No measured shift was compared for Ca.", "limits": "There is no silicon channel, gate metal or fixed charge, and the layer was put at the interface by hand. The potentials have no explicit long-range electrostatics. PET-MAD's energies favour large dipoles more than r²SCAN's do, so it probably exaggerates differences between layers. The slab's free faces can set its gap. The melt's height is fixed by an assumed volume for each oxide, which the added thickness mostly repeats.", "note": "This is one small glass. Its step scatters from glass to glass by 0.6 to 1.2 V, depending on the layer, so only the mean of many is a prediction. A state's shares are as the DFT code divides it among the atoms, and another division would give other shares.", "zero_of_the_shifts": "The blank only adds HfO₂ to HfO₂, which should shift nothing, yet its vacuum step lies 0.26 ± 0.05 V from that of the stack with no layer, for an unknown cause. So the zero of these shifts is unsure by about that much, and those from the blank were mostly more negative than the measured ones.", "threshold_shift_of_all_cells_V": {"mean": -0.897, "standard_error": 0.081, "cells": 127, "mean_from_the_stack_with_no_layer": -0.626}, "r2SCAN": {"vacuum_step_hafnia_less_silica_eV": -0.447, "slab_gap_eV": 3.685, "highest_filled_state_shares": {"O": 0.95, "Si": 0.0, "Hf": 0.04, "Ca": 0.0, "Bi": 0.0}, "lowest_empty_state_shares": {"O": 0.44, "Si": 0.03, "Hf": 0.02, "Ca": 0.01, "Bi": 0.49}, "threshold_shift_V": -1.171, "largest_force_left_eV_per_angstrom": 0.073, "dopants": {"Bi": {"effective_coordination_number": 3.36, "oxygen_bond_angstrom": 2.151, "share_of_its_oxygens_on_Si": 0.46, "share_of_its_oxygens_on_Hf": 0.54}, "Ca": {"effective_coordination_number": 5.03, "oxygen_bond_angstrom": 2.352, "share_of_its_oxygens_on_Si": 0.25, "share_of_its_oxygens_on_Hf": 0.75}}, "Si_O_Si_bridges": 43, "oxygens_on_one_Si": 10, "O_O_bonds": 0}, "structure_from_the_learned_potentials": {"cell_angstrom": [10.5, 10.5, 29.0], "elements": "O O O O Si O Si O O O O O Si O O Si Si Si O Si Si O O O Si O Si O O Si O O O Si O O O O O Si Si O O Si O O O O O Si Si O O O O O O Si Si O Si O O O Si Si O O Si O O Si O O Hf Hf O O O O O O O O O Hf Hf O Hf O Hf Hf Hf Hf O O Hf O Hf O O O O O O O O Hf Hf O Hf Hf Hf O O O Hf O O O O O O Hf O Hf O O O O O O Hf Hf O O O Hf O O O O Hf Hf O Ca Bi Bi O O O O Bi O Bi O O O Ca Ca Ca O", "tags": "101100001101111010111001000011101101111100010001011101000000111001010010112112121122211212111222212212111212222211222221211211111212212111122212111111111111111111", "positions_angstrom": [[3.133, 8.139, 10.24], [8.443, 6.073, 7.744], [5.947, 4.459, 12.059], [5.449, 10.432, 12.075], [9.724, 2.888, 8.225], [2.887, 0.908, 7.93], [4.263, 3.494, 6.898], [10.034, 6.24, 5.734], [0.762, 9.154, 10.064], [1.462, 2.229, 12.673], [4.219, 4.968, 6.231], [9.884, 6.448, 10.176], [3.362, 1.864, 9.176], [4.36, 5.886, 10.659], [1.238, 7.179, 11.785], [7.697, 0.242, 5.755], [1.912, 3.214, 11.475], [8.454, 5.959, 6.111], [6.911, 1.692, 10.707], [0.803, 5.961, 10.766], [4.418, 5.015, 12.045], [3.634, 6.554, 8.093], [2.22, 6.694, 5.928], [9.127, 1.009, 12.015], [1.938, 1.7, 6.843], [7.77, 4.581, 5.521], [6.352, 8.117, 6.015], [4.83, 7.526, 5.87], [8.44, 3.505, 11.744], [5.871, 0.458, 10.608], [7.632, 5.3, 10.129], [3.028, 2.708, 6.142], [8.902, 8.831, 8.933], [8.943, 5.557, 9.188], [8.655, 2.882, 7.038], [9.222, 2.04, 9.535], [3.913, 5.743, 13.38], [3.428, 3.687, 11.868], [2.116, 2.309, 10.143], [8.461, 2.06, 10.982], [7.491, 9.409, 8.398], [9.236, 10.458, 5.312], [0.541, 7.594, 7.829], [1.865, 8.638, 11.168], [6.641, 9.567, 5.283], [3.904, 3.24, 8.49], [10.012, 4.357, 8.86], [6.558, 9.84, 9.663], [6.643, 8.289, 7.598], [3.341, 6.636, 9.655], [7.479, 4.815, 11.692], [5.663, 0.911, 14.889], [7.672, 0.173, 7.389], [2.15, 9.713, 12.277], [0.144, 10.117, 7.596], [0.609, 8.67, 5.428], [5.844, 3.1, 6.727], [0.024, 8.908, 8.677], [0.727, 7.261, 6.229], [7.322, 1.73, 5.203], [8.323, 5.927, 14.416], [0.85, 4.473, 11.472], [1.939, 5.822, 9.661], [1.306, 0.767, 5.671], [0.179, 10.134, 5.966], [7.857, 8.143, 16.483], [0.671, 2.4, 7.644], [7.35, 5.015, 15.334], [3.73, 6.478, 6.495], [7.495, 7.1, 5.469], [4.462, 1.067, 10.038], [7.357, 3.101, 6.109], [10.073, 5.087, 20.156], [8.307, 3.264, 17.338], [7.482, 7.08, 23.369], [0.935, 3.588, 19.683], [9.468, 2.232, 15.012], [8.63, 1.83, 23.797], [2.594, 0.75, 17.633], [8.956, 3.582, 21.984], [5.096, 1.924, 20.133], [2.459, 4.959, 19.712], [3.38, 5.326, 23.794], [0.982, 3.577, 21.791], [0.943, 8.83, 23.749], [1.571, 0.435, 19.449], [8.909, 9.893, 18.951], [8.631, 8.828, 23.797], [7.323, 5.051, 17.387], [6.23, 3.582, 21.784], [4.113, 0.016, 16.194], [4.175, 3.698, 19.345], [2.667, 7.121, 19.717], [7.482, 3.58, 23.37], [3.386, 8.834, 23.793], [6.189, 8.832, 23.738], [4.822, 8.832, 22.264], [7.642, 0.961, 19.142], [10.073, 8.831, 22.275], [3.385, 1.831, 23.793], [9.777, 8.605, 20.14], [3.701, 3.58, 21.976], [2.498, 2.3, 19.714], [6.683, 7.179, 17.128], [1.059, 6.955, 18.574], [3.706, 7.081, 21.984], [6.017, 3.963, 18.394], [4.821, 1.832, 22.263], [7.485, 0.079, 23.37], [0.941, 1.832, 23.752], [10.073, 1.831, 22.276], [2.235, 3.579, 23.374], [5.826, 0.069, 19.56], [3.202, 8.848, 16.715], [8.954, 7.083, 21.979], [6.185, 5.331, 23.741], [2.235, 7.08, 23.374], [6.232, 7.079, 21.782], [0.984, 7.083, 21.79], [7.629, 6.018, 19.271], [3.705, 0.083, 21.977], [4.924, 5.467, 20.234], [8.257, 7.473, 15.011], [2.24, 0.08, 23.375], [10.368, 1.824, 20.152], [9.622, 6.702, 19.069], [7.57, 9.698, 16.183], [2.223, 9.088, 19.673], [1.987, 6.865, 15.56], [0.937, 5.335, 23.742], [7.116, 8.909, 19.222], [8.627, 5.333, 23.793], [4.819, 5.33, 22.266], [5.939, 7.18, 19.478], [6.189, 1.833, 23.737], [4.841, 8.806, 20.197], [0.125, 10.436, 18.123], [2.294, 2.526, 16.639], [4.174, 6.997, 18.372], [8.958, 0.08, 21.984], [0.984, 0.079, 21.794], [6.233, 0.08, 21.784], [9.902, 3.864, 16.155], [10.069, 5.334, 22.269], [9.818, 5.329, 14.623], [7.591, 3.126, 19.892], [6.532, 9.794, 13.928], [4.108, 7.121, 16.011], [1.378, 3.822, 15.34], [0.619, 3.16, 17.685], [9.139, 8.237, 17.536], [2.925, 1.279, 15.123], [10.472, 1.022, 13.606], [9.362, 5.579, 17.35], [1.65, 5.534, 14.03], [7.974, 5.906, 12.812], [5.37, 0.416, 17.67], [4.825, 8.962, 14.817], [7.178, 1.448, 16.592], [3.499, 0.855, 12.928], [1.039, 8.558, 17.015], [3.662, 3.595, 17.413]]}, "structure_after_r2SCAN": {"cell_angstrom": [10.5, 10.5, 29.0], "elements": "O O O O Si O Si O O O O O Si O O Si Si Si O Si Si O O O Si O Si O O Si O O O Si O O O O O Si Si O O Si O O O O O Si Si O O O O O O Si Si O Si O O O Si Si O O Si O O Si O O Hf Hf O O O O O O O O O Hf Hf O Hf O Hf Hf Hf Hf O O Hf O Hf O O O O O O O O Hf Hf O Hf Hf Hf O O O Hf O O O O O O Hf O Hf O O O O O O Hf Hf O O O Hf O O O O Hf Hf O Ca Bi Bi O O O O Bi O Bi O O O Ca Ca Ca O", "tags": "101100001101111010111001000011101101111100010001011101000000111001010010112112121122211212111222212212111212222211222221211211111212212111122212111111111111111111", "positions_angstrom": [[3.171, 8.062, 10.276], [8.443, 6.073, 7.744], [6.012, 4.287, 11.957], [5.595, 10.418, 12.055], [9.724, 2.888, 8.225], [2.887, 0.908, 7.93], [4.263, 3.494, 6.898], [10.034, 6.24, 5.734], [0.802, 9.129, 10.044], [1.482, 2.104, 12.602], [4.219, 4.968, 6.231], [9.88, 6.427, 10.176], [3.368, 1.859, 9.173], [4.411, 5.767, 10.572], [1.231, 7.143, 11.766], [7.697, 0.242, 5.755], [1.907, 3.159, 11.463], [8.454, 5.959, 6.111], [6.95, 1.684, 10.577], [0.794, 5.91, 10.764], [4.512, 4.894, 11.949], [3.634, 6.554, 8.093], [2.22, 6.694, 5.928], [9.119, 0.867, 11.94], [1.938, 1.7, 6.843], [7.77, 4.581, 5.521], [6.352, 8.117, 6.015], [4.83, 7.526, 5.87], [8.523, 3.393, 11.692], [5.907, 0.456, 10.582], [7.641, 5.209, 10.085], [3.028, 2.708, 6.142], [8.904, 8.838, 8.944], [8.943, 5.545, 9.18], [8.655, 2.882, 7.038], [9.287, 1.979, 9.499], [4.122, 5.673, 13.288], [3.433, 3.628, 11.843], [2.107, 2.292, 10.105], [8.505, 1.962, 10.929], [7.491, 9.409, 8.398], [9.236, 10.458, 5.312], [0.541, 7.594, 7.829], [1.88, 8.574, 11.153], [6.641, 9.567, 5.283], [3.904, 3.24, 8.49], [10.012, 4.357, 8.86], [6.53, 9.816, 9.629], [6.643, 8.289, 7.598], [3.357, 6.571, 9.654], [7.543, 4.68, 11.635], [6.218, 0.767, 14.816], [7.672, 0.173, 7.389], [2.163, 9.657, 12.258], [0.144, 10.117, 7.596], [0.609, 8.67, 5.428], [5.844, 3.1, 6.727], [0.024, 8.908, 8.677], [0.727, 7.261, 6.229], [7.322, 1.73, 5.203], [8.609, 5.671, 14.276], [0.856, 4.42, 11.458], [1.941, 5.784, 9.663], [1.306, 0.767, 5.671], [0.179, 10.134, 5.966], [8.364, 7.936, 16.298], [0.671, 2.4, 7.644], [7.596, 4.819, 15.202], [3.73, 6.478, 6.495], [7.495, 7.1, 5.469], [4.455, 1.068, 10.075], [7.357, 3.101, 6.109], [10.661, 4.836, 19.92], [8.884, 3.077, 17.214], [8.136, 6.821, 23.145], [1.561, 3.376, 19.469], [9.843, 1.978, 14.935], [9.284, 1.572, 23.573], [3.115, 0.612, 17.373], [9.61, 3.323, 21.76], [5.69, 1.658, 19.931], [3.065, 4.738, 19.537], [4.033, 5.068, 23.57], [1.636, 3.319, 21.567], [1.597, 8.571, 23.525], [2.141, 0.244, 19.21], [9.492, 9.65, 18.779], [9.285, 8.57, 23.573], [7.814, 4.806, 17.221], [6.884, 3.324, 21.56], [4.634, -0.146, 16.011], [4.78, 3.444, 19.151], [3.182, 6.894, 19.539], [8.136, 3.322, 23.146], [4.039, 8.575, 23.569], [6.843, 8.573, 23.514], [5.475, 8.574, 22.04], [8.225, 0.726, 18.901], [10.727, 8.572, 22.051], [4.038, 1.572, 23.569], [10.4, 8.341, 19.919], [4.355, 3.322, 21.752], [3.116, 2.07, 19.504], [7.2, 6.994, 17.005], [1.605, 6.689, 18.378], [4.36, 6.822, 21.76], [6.591, 3.604, 18.179], [5.475, 1.574, 22.039], [8.139, -0.18, 23.146], [1.594, 1.573, 23.528], [10.727, 1.573, 22.052], [2.889, 3.32, 23.15], [6.425, -0.176, 19.364], [3.762, 8.674, 16.566], [9.608, 6.825, 21.755], [6.839, 5.072, 23.517], [2.889, 6.822, 23.15], [6.886, 6.82, 21.558], [1.638, 6.824, 21.566], [8.19, 5.744, 19.07], [4.359, -0.176, 21.753], [5.577, 5.191, 20.003], [8.703, 7.213, 14.85], [2.893, -0.179, 23.151], [10.986, 1.588, 19.931], [10.165, 6.454, 18.844], [8.078, 9.476, 15.934], [2.775, 8.875, 19.38], [2.453, 6.704, 15.516], [1.591, 5.076, 23.518], [7.724, 8.663, 19.074], [9.281, 5.074, 23.569], [5.472, 5.071, 22.042], [6.504, 6.949, 19.261], [6.843, 1.574, 23.513], [5.423, 8.563, 19.977], [0.675, 10.237, 17.911], [2.856, 2.4, 16.39], [4.705, 6.746, 18.188], [9.612, -0.178, 21.76], [1.637, -0.179, 21.57], [6.886, -0.179, 21.56], [10.415, 3.648, 15.99], [10.723, 5.075, 22.045], [10.069, 4.975, 14.371], [8.278, 2.894, 19.669], [6.956, 9.673, 13.75], [4.615, 6.923, 15.878], [1.864, 3.71, 15.126], [1.194, 2.959, 17.48], [9.668, 8.036, 17.328], [3.458, 1.144, 14.891], [10.593, 0.739, 13.443], [9.87, 5.382, 17.086], [1.965, 5.51, 13.946], [8.088, 5.757, 12.723], [5.894, 0.152, 17.506], [5.322, 8.775, 14.65], [7.722, 1.257, 16.476], [3.608, 0.803, 12.718], [1.613, 8.392, 16.898], [4.203, 3.443, 17.214]]}, "run_times": ["melt and quench of 2 cells with the learned potential PET-MAD, 64 runs (162 atoms): 3,067 to 6,773 s each on 4 vCPUs (AMD EPYC, Intel Xeon).", "r²SCAN relaxation, 128 runs (162 atoms): 112 to 903 s each on 16 vCPUs (AMD EPYC, Intel Xeon).", "HSE06 single point, 4 runs (162 atoms): 463 to 796 s each on 16 vCPUs (AMD EPYC)."]}